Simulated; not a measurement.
{"formula": "NaMn7O12", "space_group": "Im-3", "property": "orbital make-up of the electronic states", "method": {"name": "r²SCAN+U (U = 1.7 eV on Mn), with Löwdin's projections of the states", "program": "our DFT code", "known_error": "In our tests on eleven compounds of Cr to Ni, VASP's U, which acts on other orbitals than our DFT code's, gave the d states 1 to 9 points more of the valence edge, in one made the lowest empty state another band's, and moved the d states' centre up by up to 0.4 eV and the anion's p down by up to 0.6 in the five where those were compared, while another choice of orbitals often changes a share by 10 to 60% of itself."}, "notes": ["Our DFT code projects the states on free atoms' orbitals, made orthogonal by Löwdin's method, and our own script averages over energy, so counts and shares are approximate.", "A shell's centre is the mean energy of the middle 80% of its filled states, over all its element's atoms, and its marks are the means around their 10% and 90% points. Its count includes its share of the bonds, so a formally empty shell has one too.", "What a shell has below the lowest energy that is counted, as in the 2s bands of N, O and F, is left out, so its count can be short.", "Energies are from the Fermi level, and states are counted down to −12 eV. A shell may have gaps between its marks, so its centre is a mean and needn't be a level. Weight in a distant band can pull a mark far out, and the centre too.", "The U lowers the filled states of the shell that it acts on and raises the empty ones, so these figures depend on its size.", "Densities of states are of both spins, and are converged to about 5%, except beside narrow peaks and in dips. Those at the Fermi level are averaged over about 0.1 eV, so beside a steep edge they take in its tail.", "The rest of the states lies in shells that aren't named, such as most elements' outer s, or in no orbital, as between the atoms. Most metals' empty p shells aren't projected on, so their neighbours' counts and shares take in part of that weight.", "The remaining notes are on the crystal's structure and ground state.", "The measured crystal that matches it was made under high pressure, and may be only metastable at normal pressure.", "r²SCAN+U can choose the wrong magnetic order, or give one to a crystal that really has none."], "caution": "The crystal's structure or ground state is in some doubt; see the notes after the results.", "values": {"filled_shells": {"Mn 3d": {"electrons_per_atom": 4.9, "centre_eV": -4.65, "lower_mark_eV": -6.9, "upper_mark_eV": -2.1}, "O 2p": {"electrons_per_atom": 5.0, "centre_eV": -4.17, "lower_mark_eV": -6.7, "upper_mark_eV": -1.8}}, "states_at_the_fermi_level_per_eV_per_atom": 0.19, "mean_states_per_eV_per_atom_in_ranges_from_the_fermi_level": {"−1.5 to 0 eV": 0.19, "−0.3 to 0 eV": 0.21, "0 to 0.3 eV": 0.14, "0 to 1.5 eV": 0.14}, "shares_at_the_fermi_level_percent": {"Mn 3d": 55, "O 2p": 36, "the rest": 9}, "states_at_the_fermi_level_per_eV_per_atom_of_its_element": {"Mn 3d": 0.29, "O 2p": 0.11}}, "structure": {"cell": {"a": 7.323}, "sites": [["Na", "2a", 0, 0, 0], ["Mn", "6b", 0, 0.5, 0.5], ["Mn", "8c", 0.25, 0.25, 0.25], ["O", "24g", 0, 0.1832, 0.3117]], "relaxed_in": "r²SCAN+U (U = 1.7 eV on Mn)", "starting_structure": "a measured one from the Crystallography Open Database"}, "ground_state": {"method": "r²SCAN+U", "program": "our DFT code", "energy_above_hull_meV_per_atom": 9, "magnetic_order": "ferromagnetic", "kind_of_order_is_decided_in_this_method": false}, "notes_on_the_results": {"notes": ["Within 1.5 eV of the Fermi level the density of states, per eV and atom and averaged over about 0.1 eV, is highest (0.78) at −1.45 eV. Unaveraged, it is under 0.002, as in a gap or a very light band, from about −1.13 to −0.63 eV.", "The remaining notes are on the crystal's structure and ground state.", "The Mn ions lie on a symmetry axis and, by a rough count from the net moment, may have their d level partly filled, and no run started from a Jahn–Teller distortion that alternates from ion to ion. So r²SCAN+U could have missed a gap that needs such a distortion, or an order of the orbitals or charges.", "The electrons with a U may settle in several states, and this is the lowest that a search found in this cell.", "The ground state's Fermi level lies about 0.6 eV above a gap of about 0.5 eV, with 2 electrons between them for every 20 atoms.", "The crystal comes out as a metal with its U, which suits insulators: a U favours moments, and an order of charges or orbitals that would open a gap can be missed."]}, "run_times": {"this_property": ["Our DFT code, r²SCAN+U single point with density of states (20 atoms, 7×7×7 k-mesh, 13×13×13 k-mesh for the density of states, spin-polarised): 48 s on 16 vCPUs (AMD EPYC)."]}}